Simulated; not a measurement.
{"formula": "NaMnCl3", "space_group": "R-3", "property": "band gap and magnetic moments under pressure", "method": {"name": "r²SCAN+U (U = 1.7 eV on Mn), from cells of slightly less and more volume with the shape and atoms relaxed, at 0 K", "program": "dft", "known_error": "In our tests of r²SCAN on nine mostly stiff crystals without moments, the gap's dE/d ln V was on average 1.0 eV from the measured one and its dE/dP 7 meV per GPa, though a soft crystal's error per GPa can be many times that, and those tests say nothing of a magnet's slopes."}, "notes": ["The remaining notes are on the crystal's structure and ground state.", "In our tests on five chlorides and bromides, the gap in r²SCAN with a U was up to 1.5 eV too narrow.", "r²SCAN+U can choose the wrong magnetic order, or give one to a crystal that really has none."], "caution": "The crystal's structure or ground state is in some doubt; see the notes after the results.", "values": {"gap_slope_with_pressure_meV_per_GPa": -49.3, "gap_slope_with_log_volume_eV": 1.54, "least_direct_gap_slope_with_log_volume_eV": 1.48, "log_moment_slope_with_log_volume": 0.01, "hydrostatic_bulk_modulus_GPa": 31.1}, "structure": {"cell": {"a": 6.601, "c": 18.607}, "sites": [["Na", "6c", 0, 0, 0.1471], ["Mn", "6c", 0, 0, 0.3405], ["Cl", "18f", 0.0111, 0.3707, 0.9222]], "relaxed_in": "r²SCAN+U (U = 1.7 eV on Mn)", "starting_structure": "a measured one from the Crystallography Open Database"}, "ground_state": {"method": "r²SCAN+U", "program": "dft", "energy_above_hull_meV_per_atom": 5, "band_gap_eV": 4.55, "magnetic_order": "antiferromagnetic", "kind_of_order_is_decided_in_this_method": false}, "notes_on_the_results": {"notes": ["With 2% less and more volume (steps of 0.02 in ln V), and the shape and atoms relaxed, in the same magnetic order, the pressure changes by +0.65 and −0.59 GPa, which is a bulk modulus of 31.1 GPa. Each 1% of volume changes a by 0.28% and c by 0.44%.", "The r²SCAN+U gap changes by −31 meV when squeezed and by +30 meV when stretched, so dE/d ln V is 1.54 eV and dE/dP is −49.3 meV per GPa.", "The least direct gap changes by −30 meV when squeezed and by +29 meV when stretched, so its dE/d ln V is 1.48 eV and its dE/dP is −47.4 meV per GPa.", "The integral of the spin density's size, which is 1.00 μB per atom, changes by −0.02% when squeezed and by +0.02% when stretched, so d ln m/d ln V is 0.01.", "The remaining notes are on the crystal's structure and ground state.", "The magnetic order is undecided, since the lowest states are too close to rank with confidence."]}, "run_times": {"this_property": ["r²SCAN+U relaxation in a fixed cell, 7 runs (20 atoms, 98 k-points, spin-polarised): from 11 s (1 step) to 22 s (4 steps) on 16 vCPUs (AMD EPYC), summing to 2.2 min.", "r²SCAN+U single point with band energies, 3 runs (20 atoms, 98 k-points, bands at 36 k-points, spin-polarised): 23 to 25 s each on 16 vCPUs (AMD EPYC), summing to 72 s.", "Together these used 54 vCPU-minutes."]}}